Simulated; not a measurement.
{"formula": "Li2Mg2(SO4)3", "space_group": "Pbcn", "property": "point defect", "of": {"defect": "N on O's site", "site": ["O", "8d", 0.1819, 0.1671, 0.7432]}, "method": {"name": "r²SCAN supercell at one k-point, searched from several starting structures in PBEsol, corrected for its size, and set against HSE06's band edges", "program": "VASP 6.6.1, with our DFT code for the band edges and the permittivity, and pydefect 0.10.1 for the correction", "known_error": "Twenty-four acceptors' levels were 0.26 eV from measured ones on average, and mostly too deep; formation energies were 0.5 eV off for Schottky and Frenkel pairs, nearly all in halides, and a like calculation of neutral oxygen vacancies was 0.8 eV off."}, "notes": ["The remaining notes are on the crystal's structure and ground state.", "The gap in r²SCAN is typically 20 to 30% too narrow, by our tests."], "caution": "Some of these results are doubtful; see the notes after them.", "structure": {"cell": {"a": 12.143, "b": 8.56, "c": 8.707}, "sites": [["Li", "8d", 0.1808, 0.2146, 0.2233], ["Mg", "8d", 0.1106, 0.2542, 0.5417], ["S", "4c", 0, 0.4528, 0.25], ["S", "8d", 0.1484, 0.1049, 0.8953], ["O", "8d", 0.0353, 0.1483, 0.9305], ["O", "8d", 0.0629, 0.4535, 0.6412], ["O", "8d", 0.0786, 0.3491, 0.332], ["O", "8d", 0.16, 0.0672, 0.3925], ["O", "8d", 0.1819, 0.1671, 0.7432], ["O", "8d", 0.2226, 0.1697, 0.015]], "relaxed_in": "r²SCAN", "starting_structure": "a measured one from the Crystallography Open Database"}, "values": {"host_band_gap_eV": 7.77, "stable_charges": [1, 0, -1], "transition_levels": [{"charges": "+1/0", "above_valence_band_eV": 0.97, "below_conduction_band_eV": 6.79}, {"charges": "0/-1", "above_valence_band_eV": 3.04, "below_conduction_band_eV": 4.72}], "formation_energy_with_fermi_level_at_valence_band_top_eV": {"+1": 2.56, "0": 3.53, "-1": 6.58}, "formation_energy_with_fermi_level_in_mid_gap_eV": 2.69, "growth_for_these_energies": {"favours_the_defect": "most", "chemical_potentials_from_elements_at_0_K_eV": {"N": -1.03, "O": -2.28}, "in_equilibrium_with": ["N₂ gas at 1000 K and 1 bar", "elemental S", "solid Li₂SO₄ from the Materials Project", "solid MgO from the Materials Project"]}, "unpaired_electrons": {"+1": 2, "0": 1, "-1": 0}, "capture_of_a_carrier": {"charge_before": 0, "captures": "electron", "zero_phonon_line_eV": 4.72, "relaxation_energy_eV": 1.61, "mean_phonon_energy_meV": 96, "huang_rhys_factor": 16.7, "classical_barrier_to_nonradiative_capture_eV": 1.5, "emission_peak_if_radiative_eV": 3.11, "emission_width_at_300_K_eV": 0.95}}, "ground_state": {"method": "r²SCAN", "program": "our DFT code", "energy_above_hull_meV_per_atom": 0, "magnetic_order": "none"}, "notes_on_the_results": {"notes": ["Charges from +1 to −1 were calculated, in a supercell of 76 atoms whose images lie 8.6 Å apart. There, at one mean-value k-point, away from Γ, VASP relaxed twelve defect structures with PBEsol, and then, with r²SCAN, the best at each charge that the defect held. A relaxation stops, often at its first step in the second functional, once it is predicted to gain under 4 meV more in the first or 8 meV in the second, and that gain is counted. One that runs out of steps may have up to 50 meV left. The size correction (after Kumagai and Oba) uses a static permittivity of 5.2 to 5.5 by axis. Of three sites it is on the one that is lowest at a charge of −1, by 0.32 and 0.46 eV in PBEsol. Its other charges were started only there, and on another site its levels may differ. Of the six sites that O has, only three were calculated.", "Aligned by the mean electrostatic potential, HSE06's valence-band top lies 0.87 eV below r²SCAN's, and its conduction-band bottom 0.40 eV above r²SCAN's, whose gap is 6.50 eV with the supercell's settings. Unless it is said below, a deep level stays put while those edges move, so its depth changes by that edge's shift.", "At a charge of −1, it has 1 S at 1.47 Å, 1 Li at 1.92 Å and 1 Mg at 2.01 Å, where O had 1 S at 1.48 Å, 1 Li at 1.96 Å and 1 Mg at 2.09 Å. At a charge of 0, with one unpaired electron and 74% of the atoms' spin on one N, it has 1 S at 1.55 Å, 1 Li at 2.03 Å and 1 Mg at 2.11 Å, where O had 1 S at 1.48 Å, 1 Li at 1.96 Å and 1 Mg at 2.09 Å. At a charge of +1, with two unpaired electrons and 72% of the atoms' spin on one N, it has 1 S at 1.64 Å and 1 Mg at 2.26 Å, where O had 1 S at 1.48 Å, 1 Li at 1.96 Å and 1 Mg at 2.09 Å (of which 1 Li is now 2.31 Å away).", "At a charge of 0 the defect can capture an electron from the conduction-band bottom, which frees 4.72 eV. The atoms then move, by 2.1 amu^½ Å in mass-weighted distance, and give 1.61 eV to phonons, so the emission peaks at 3.11 eV. Of that relaxation, 0.49 eV is the correction for the cell's size, mostly for the ions' polarisation beyond it. The motion and its forces are only those within the cell. By the forces that set off that motion, the phonons' mean energy is 96 meV, and so the Huang–Rhys factor is 17. That makes the band 0.93 eV wide at half its height in the cold, and 0.95 eV at 300 K. The two states' parabolas cross 1.5 eV up, which is the classical barrier to capture without light. Any error in HSE06's gap passes into these energies. Stiff modes rule the phonons' mean energy, so the Huang–Rhys factor is a lower bound. The electron is taken from its band's edge, though by this method it first traps itself in this crystal, by 1.67 eV, which would lower the zero-phonon line by as much. In our tests in GaN, this method's emission peaks were 0.15 to 0.9 eV too low.", "N₂ and O₂ are taken as no richer than at 1000 K and 1 bar, and all else is at 0 K. With the Fermi level less than 1.19 eV below the conduction-band bottom its energy is below zero, so it would form until it had pushed the Fermi level back.", "By this method, the last hole at a charge of +1 is bound hardly more deeply, if at all, than one that traps itself in the perfect crystal, which gains 1.05 eV with its self-interaction avoided. So it may belong or pass to the host, and that charge may not be stable. Each charge's spin was chosen at a k-point that splits degenerate levels, and in PBEsol unless another came close there, so a higher one may be the true one. Only the nearest neighbours are listed, so longer bonds may be left out. HSE06 often makes so wide a gap too narrow, by a few tenths of an eV or, in the widest, by over 2 eV, so levels may lie further from one edge or both than is given, and one just inside the true gap may be missed. The edges' error also passes into the formation energies of charged states, and of those with a shallow or localised carrier."]}, "run_times": {"this_property": ["Our DFT code, r²SCAN single point (76 atoms, 18 k-points): 9 s on 16 vCPUs (AMD EPYC).", "Our DFT code, HSE06 single point (76 atoms, 8 k-points): 5.8 min on 32 vCPUs (Intel Xeon).", "Our DFT code, r²SCAN single point with band energies (76 atoms, 24 k-points, bands at 4 k-points): 12 s on 16 vCPUs (AMD EPYC).", "Our DFT code, r²SCAN DFPT Γ-point phonons, permittivity and Born charges with their ground state (76 atoms, 18 k-points, further k-points of its own for the field's response): 9.7 min on 16 vCPUs (Intel Xeon).", "pydefect, finite-size charge corrections, 13 runs: 2 to 4 s each on 4 vCPUs (AMD EPYC), summing to 32 s.", "Its runs, timed or not, include those on the perfect crystal, and any on an element, but not those behind its hull of competing phases."]}}